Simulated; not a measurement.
{"formula": "NiPd2Zn3", "space_group": "P4/mmm", "property": "surface energy and work function", "of": {"face": "(0 0 1)", "termination": "half a plane of Zn, with Pd at 1.70 Å, Zn at 3.40 Å and Ni at 4.87 Å beneath it as cut"}, "method": {"name": "r²SCAN on a slab", "program": "dft", "known_error": "In our r²SCAN tests, work functions were 0.2 eV too low on average and up to 0.7 (37 faces of 16 crystals), and five elements' mean surface energies within 21% of measurement; compounds' are untested."}, "notes": ["The surface stress is rough: in our test on one face of a metal, it went from 0.8 to 1.9 N/m with the mesh and the thickness.", "The cut leaves half of one plane on each side, and a face that ends in a whole plane can have very different values.", "The cut breaks 49.4 Pd–Zn (2.64 Å) and 12.3 Zn–Zn (2.85 Å) bonds per nm², for the two new faces together.", "The slab is bare and stoichiometric. A learned potential (PET-OMat) chose its cut and starting positions, from which r²SCAN relaxed it. A reconstruction may have been missed, and no other thickness was tried."], "structure": {"cell": {"a": 2.847, "c": 9.735}, "sites": [["Ni", "1a", 0, 0, 0], ["Pd", "2g", 0, 0, 0.325], ["Zn", "1d", 0.5, 0.5, 0.5], ["Zn", "2h", 0.5, 0.5, 0.1504]], "relaxed_in": "r²SCAN", "starting_structure": "a calculated one from the Alexandria database", "slab": {"atoms": 24, "thickness_A": 19.5, "surface_cell": {"a": 2.85, "b": 5.69, "gamma": 90.0}}}, "values": {"surface_energy_J_per_m2": 1.72, "work_function_eV": 4.08, "tensile_surface_stress_averaged_over_directions_N_per_m": 0.5, "outer_atoms_move_out_from_slab_middle_A": {"Zn": -0.27}}, "ground_state": {"method": "r²SCAN", "program": "dft", "energy_above_hull_meV_per_atom": 16, "magnetic_order": "none"}, "notes_on_the_results": {"notes": ["Another cut of this face gives 1.72 J/m², as the mean of its two sides."]}, "run_times": {"this_property": ["The learned potential PET-OMat, first guess at the structure, which DFT may not use (6 atoms): 10 s on 4 vCPUs (Intel Xeon).", "The learned potential PET-OMat, screening and relaxations of candidate slabs, 3 runs (at most 96 atoms): from 33 s (1 face) to 3.6 min (14 faces) on 16 vCPUs (AMD EPYC), summing to 5.5 min.", "r²SCAN relaxation in a fixed cell, 5 runs (cell with vacuum): from 21 s (12 atoms, 169 k-points, 3 steps) to 65 s (48 atoms, 26 k-points, 3 steps) on 16 vCPUs (Intel Xeon), summing to 3.9 min.", "r²SCAN single point, 6 runs: from 24 s (12 atoms, 1,330 k-points) to 83 s (48 atoms, 57 k-points, cell with vacuum) on 16 vCPUs (Intel Xeon), summing to 5.4 min.", "r²SCAN single point, 4 runs: from 24 s (6 atoms, 2,527 k-points) to 74 s (6 atoms, 2,945 k-points) on 4 vCPUs (Intel Xeon), summing to 3.4 min.", "Together these used 4.2 vCPU-hours.", "These runs were for 5 cuts of its faces together."]}}